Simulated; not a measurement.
{"formula": "RbSb2Se4", "space_group": "P-1", "property": "band gap", "method": {"name": "HSE06, without phonons or spin–orbit coupling, but for the values that name the coupling", "program": "dft", "known_error": "In our tests on 150 semiconductors to which it gave 1 to 4 eV, HSE06 missed the measured gap by 0.3 eV on average, and was up to about 1 eV too narrow in ionic ones."}, "notes": ["HSE06's band edges were sought on its k-mesh, at points where the ground state's bands lie at or near their edges, and where its own levels pointed to a narrower gap. So a place that symmetry doesn't fix is usually taken from those bands, and is only rough.", "The change that spin–orbit coupling makes to the gap is from HSE06 made self-consistent with it.", "Coordinates of k are in the reciprocal axes of the conventional cell."], "values": {"band_gap_eV": 1.58, "gap_type": "indirect", "valence_top_at": "near k = (−0.02, 0.04, 0.31)", "conduction_bottom_at": "zone-boundary point k = (0.5, 0.5, 0)", "least_direct_gap_eV": 1.99, "least_direct_gap_at": "near k = (−0.4, 0.25, 0.35)", "band_gap_with_spin_orbit_eV": 1.57, "least_direct_gap_with_spin_orbit_eV": 1.95}, "structure": {"cell": {"a": 6.486, "b": 7.04, "c": 9.636, "alpha": 80.87, "beta": 85.76, "gamma": 74.5}, "sites": [["Rb", "2i", 0.1759, 0.183, 0.0618], ["Sb", "2i", 0.1595, 0.1858, 0.5436], ["Sb", "2i", 0.439, 0.5999, 0.6678], ["Se", "2i", 0.0871, 0.4881, 0.7148], ["Se", "2i", 0.2182, 0.8527, 0.3847], ["Se", "2i", 0.3232, 0.9335, 0.771], ["Se", "2i", 0.3926, 0.5944, 0.0847]], "relaxed_in": "r²SCAN+rVV10", "starting_structure": "a calculated one from the Materials Project"}, "ground_state": {"method": "r²SCAN+rVV10", "program": "dft", "energy_above_hull_meV_per_atom": 0, "band_gap_eV": 1.21, "band_gap_with_spin_orbit_eV": 1.2, "magnetic_order": "none"}, "run_times": {"this_property": ["HSE06 single point with band energies (14 atoms, 40 k-points, bands at 10 k-points): 53 s on 32 vCPUs (AMD EPYC).", "HSE06 single point with band energies (14 atoms, 12 k-points, bands at 3 k-points): 18 s on 16 vCPUs (AMD EPYC).", "HSE06+SOC single point with band energies (14 atoms, 12 k-points, bands at 3 k-points): 2.3 min on 32 vCPUs (AMD EPYC).", "Together these used 1.8 vCPU-hours."]}}